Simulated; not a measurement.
{"formula": "La7Rh3", "space_group": "P6_3mc", "property": "relaxed structure and formation energy", "method": {"name": "r²SCAN", "program": "dft", "known_error": "On alloys and other crystals with few anions or none in our tests, it missed measured formation enthalpies by 0.05 eV per atom and volumes by 1.5% on average. Its competing phases and elements may have used one too. Put on one zero, their energies agreed within 0.13 meV per atom in nine of ten, but about one magnetic run in fifty ended in another state."}, "notes": ["The hull is built from a list of measured and predicted phases of these elements, in the same method. Most of those were relaxed by a learned potential and then loosely by DFT, which in a few left the potential's cell as it was.", "In our tests the cohesive energies of 22 transition metals missed by 0.4 eV per atom on average, and a compound carries its elements' errors in proportion.", "The states at the Fermi level are averaged over about 0.1 eV.", "A label such as La1 counts that element's sites, in the structure's order.", "The formation energy is relative to double hcp La and fcc Rh.", "Our list of phases has no other structure of this formula, so none was compared."], "structure": {"cell": {"a": 10.098, "c": 6.659}, "sites": [["La", "2b", "1/3", "2/3", 0], ["La", "6c", 0.1243, 0.8757, 0.245], ["La", "6c", 0.4628, 0.5372, 0.5427], ["Rh", "6c", 0.1871, 0.8129, 0.7744]], "relaxed_in": "r²SCAN", "before_relaxation": {"source": "a calculated one from the Materials Project", "space_group": "P6_3mc", "cell": {"a": 10.316, "c": 6.488}, "sites": [["La", "2b", "1/3", "2/3", 0], ["La", "6c", 0.1251, 0.8749, 0.197], ["La", "6c", 0.4578, 0.5422, 0.526], ["Rh", "6c", 0.19, 0.81, 0.7891]]}}, "values": {"formation_energy_eV_per_atom": -0.572, "energy_above_hull_meV_per_atom": 0, "cohesive_energy_eV_per_atom": 4.96, "band_gap_eV": 0.0, "states_at_fermi_level_per_eV_per_atom": 1.04, "unenhanced_sommerfeld_coefficient_mJ_per_K2_per_mol_of_atoms": 2.46, "density_g_per_cm3": 7.24, "volume_Å3_per_atom": 29.4, "magnetic_order": "none", "dimensions_of_bonding": 3, "is_polar": true, "nearest_neighbours_Å": {"La–Rh": 2.87}, "neighbours": {"La1": "3 Rh at 2.97 Å and 9 La (3 at 3.58, 3 at 3.79 and 3 at 4.00 Å)", "La2": "4 Rh (2 at 2.89, 1 at 3.32 and 1 at 3.69 Å, the nearest two 157° apart) and 11 La at 3.76 to 4.00 Å", "La3": "4 Rh (2 at 2.87 and 2 at 3.65 Å, the nearest two 101° apart) and 10 La at 3.57 to 3.92 Å", "Rh": "9 La at 2.87 to 3.69 Å"}, "lowest_mixture_of_other_formulas": [{"formula": "La5Rh2", "space_group": "C2/c", "share_of_atoms": 0.84, "formation_energy_eV_per_atom": -0.535, "structure_is_by_analogy": true}, {"formula": "La5Rh3", "space_group": "P-1", "share_of_atoms": 0.16, "formation_energy_eV_per_atom": -0.67, "structure_is_from": "Alexandria"}], "energy_above_that_mixture_meV_per_atom": -15}, "measured": ["Measured: band gap 0 eV (D10_2, a metal, no gap)."], "notes_on_the_results": {"notes": ["DFT reaches this structure both by itself and after a learned potential has taken the relaxation's first steps. No distortion of lower symmetry was looked for, except any that an order of spins or orbitals brings, so the crystal may be unstable against one.", "The relaxed crystal is itself among the listed phases, one from the Materials Project, and the Materials Project or the COD lists a sample in its space group.", "No lower state came from starting with parallel or opposed spins."]}, "run_times": {"relaxation_and_ground_state": ["r²SCAN single point, 3 runs (20 atoms): from 48 s (96 k-points, light settings) to 3.5 min (36 k-points, spin-polarised) on 4 vCPUs (AMD EPYC), summing to 7.0 min.", "r²SCAN single point, 19 runs (20 atoms): from 36 s (200 k-points) to 2.2 min (96 k-points, spin-polarised, light settings) on 16 vCPUs (AMD EPYC), summing to 19 min.", "r²SCAN relaxation, 3 runs (20 atoms): from 37 s (96 k-points, 5 steps) to 2.6 min (45 k-points, spin-polarised, 6 steps) on 16 vCPUs (AMD EPYC), summing to 5.7 min.", "r²SCAN single point with band energies (20 atoms, 96 k-points, bands at 68 k-points): 67 s on 16 vCPUs (AMD EPYC).", "Together these used 7.3 vCPU-hours."]}}